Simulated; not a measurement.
{"molecule": "ZnCpCl", "what": "The cross section and rate for the ionisation of chloro(cyclopentadienyl)zinc by electrons, with its polarisability, in the gas", "formula": "C5H5ClZn", "ligands": {"Cp": "cyclopentadienyl"}, "about": "Each species is calculated as one molecule in vacuum, in its lowest form found. Molecules are chosen to fill series, and some have never been made.", "series": ["The ions of MCpCl, in the gas", "The ions of ZnClX, in the gas", "The ions of ZnCpX, in the gas", "The ions of ZnCp₂₋ₙClₙ, in the gas"], "method": {"structure": "The lowest form found of the neutral, a singlet, from starts that the learned potential OrbMol-v2 proposed. It was relaxed in ωB97X-D3(BJ), in PySCF.", "cross_section": "The binary-encounter-Bethe (BEB) model of Kim and Rudd (Phys. Rev. A 50, 3954), a formula with no fitted constant, on the binding and kinetic energies of Hartree–Fock orbitals from PySCF 2.15.1. Those are in def2-TZVP. The level with the largest share (99%) of the orbital that ωB97X-D3(BJ)'s ion lacks is moved to ωB97M-V's vertical ionisation energy, as is any that lies above that, and the others keep Hartree–Fock's energies, which are often too deep. The rates depend strongly on those levels, so they're rougher than the peak. It's the total over all the ions that a collision gives, but leaves out excitation followed by autoionisation. Orbitals of like energies are listed together. Atoms beyond Ne have that basis uncontracted, and SBKJC core potentials, after Huo and Kim (Chem. Phys. Lett. 319, 576). Ionisation from those cores is left out.", "on_G₀W₀'s_levels": "The same sum, on ωB97X-D3(BJ)'s orbitals in that basis, with their binding energies from PySCF's G₀W₀ (density-fitted, by analytic continuation), and with no level moved. Each estimates a band of the photoelectron spectrum, without spin–orbit coupling, though beyond about 20 eV a real band often breaks up into satellites. Levels that DFT puts deeper than 40 eV only keep DFT's energies, and are marked so. A level's make-up is Löwdin's, in the free atoms' orbitals.", "dipole_and_polarisability": "ωB97M-V without its VV10 term, in PySCF, with all electrons in x2c-TZVPPall and diffuse functions. The polarisability is the electronic part alone, from the dipole in small static fields."}, "checks_against_measurements": ["On 13 measured peak cross sections of main-group molecules (etchants, CO2 and halides of Si, Ga, Ge and Sn), BEB on Hartree–Fock's levels is off by a mean of 1.54 Å² (20.6%), and it misses the limits that were set beforehand (20% in values, 50% in their differences, and 85% of those with the right sign). Its mean signed error is -9.8%, and its largest is 3.71 Å². Its differences between related molecules are 38% off, and 10 of the 11 that are clearly not zero have the right sign. On those 13, BEB on G₀W₀'s levels is off by 22.7%, and misses the limits too. On 7 more (alcohols, oxides of nitrogen and C2H2), which are too few to judge, the two are off by 12.5% and 20.6%, or 16.1% and 19.5% with a rough value for SiMe4.", "The rates, and the cross sections away from the peak, aren't checked.", "On 240 measured photoelectron bands up to 20 eV, of 50 small closed-shell molecules with no metal (matched in order), G₀W₀ is off by a mean of 0.24 eV (1.6%) and at most 1.0 eV, which passes the limit of 3% that was set beforehand. On 58 measured first bands of closed shells, many with heavy atoms, G₀W₀ is off by a mean of 0.15 eV (1.3%) and at most 0.5 eV, which passes the limit of 3% that was set beforehand. Radicals' aren't checked.", "On 16 measured polarisabilities (of hydrides, halides, three metallocenes and OsO4), ωB97M-V is off by a mean of 0.31 Å³ (3.6%), which passes the limit of 6% that was set beforehand, as do its trends. It had no case like this one, so this counts as unchecked."], "vertical_ionisation_energy_eV": {"ωB97M-V": 9.12, "PBE0-D3(BJ)": 9.0, "r²SCAN-D4": 8.84, "B2GP-PLYP-D3(BJ)": 9.15, "CCSD(T)": 9.18}, "Hartree–Fock_orbitals_[binding_eV,kinetic_eV,electrons]": [[9.2, 34.7, 4, "moved to the ionisation energy"], [11.7, 24.0, 4], [12.8, 29.1, 2], [14.9, 37.2, 4], [15.6, 37.2, 4], [15.9, 25.8, 2], [19.7, 44.5, 2], [20.6, 50.1, 4], [22.4, 283.6, 10], [26.9, 47.7, 4], [28.2, 21.0, 2], [32.7, 38.2, 2], [106.9, 151.0, 6], [159.1, 79.1, 2], [306.2, 435.9, 10]], "BEB_cross_section_Å²": {"10 eV": 0.275, "12 eV": 0.985, "15 eV": 2.65, "20 eV": 5.88, "30 eV": 10.7, "50 eV": 14.8, "70 eV": 15.8, "100 eV": 15.5, "200 eV": 12.6, "500 eV": 7.67, "1000 eV": 4.77}, "its_peak": {"eV": 76, "Å²": 15.8}, "BEB_rate_coefficient_for_Maxwellian_electrons_m³_per_s": {"kT = 2 eV": {"value": 5.2e-16, "with_the_methods'_highest_and_lowest_ionisation_energies": [5e-16, 6e-16]}, "kT = 3 eV": {"value": 3.7e-15, "with_the_methods'_highest_and_lowest_ionisation_energies": [3.7e-15, 4.1e-15]}, "kT = 5 eV": {"value": 2.2e-14, "with_the_methods'_highest_and_lowest_ionisation_energies": [2.2e-14, 2.4e-14]}, "kT = 10 eV": {"value": 1.1e-13, "with_the_methods'_highest_and_lowest_ionisation_energies": [1.1e-13, 1.1e-13]}}, "on_G₀W₀'s_levels": {"G₀W₀_levels_[binding_eV,kinetic_eV,electrons,make-up]": [[9.2, 42.8, 4, "87% C 2p"], [11.1, 25.0, 4, "90% Cl 3p"], [12.2, 35.3, 2, "79% Cl 3p"], [13.7, 38.1, 4, "79% C 2p"], [14.3, 43.6, 4, "69% C 2p, 25% H 1s"], [14.5, 37.2, 2, "80% C 2p"], [17.1, 213.3, 2, "67% Zn 3d"], [17.5, 283.4, 8, "92% Zn 3d"], [18.4, 84.9, 2, "41% C 2p, 23% Zn 3d"], [18.6, 55.0, 4, "45% C 2p, 24% C 2s"], [23.1, 44.5, 4, "55% C 2s, 29% C 2p"], [24.0, 18.0, 2, "92% Cl 3s"], [27.7, 38.5, 2, "62% C 2s, 26% C 2p"], [91.2, 150.4, 6, "100% Zn 3p", "DFT's"], [138.4, 78.7, 2, "99% Zn 3s", "DFT's"], [280.2, 435.4, 10, "99% C 1s", "DFT's"]], "BEB_cross_section_Å²": {"10 eV": 0.21, "12 eV": 0.959, "15 eV": 2.85, "20 eV": 6.43, "30 eV": 11.7, "50 eV": 16.2, "70 eV": 17.3, "100 eV": 17.0, "200 eV": 13.9, "500 eV": 8.56, "1000 eV": 5.33}, "its_peak": {"eV": 77, "Å²": 17.3}, "BEB_rate_coefficient_for_Maxwellian_electrons_m³_per_s": {"kT = 2 eV": 5.1e-16, "kT = 3 eV": 3.9e-15, "kT = 5 eV": 2.4e-14, "kT = 10 eV": 1.2e-13}, "agreement": "Its first level, at 9.21 eV, is 1% above ωB97M-V's vertical ionisation energy without its spin–orbit shift. Its peak is 9% above that on Hartree–Fock's levels, and its rate at kT = 3 eV is 4% above theirs."}, "in_ωB97M-V": {"dipole_moment_D": 3.1, "mean_polarisability_Å³": 13.2}, "atoms_in_ωB97X-D3(BJ)_Å": "Zn 0.000 0.000 0.000; C -0.234 -0.685 -2.110; C -1.005 0.496 -1.928; C -2.004 0.223 -0.952; C -1.850 -1.127 -0.531; C -0.755 -1.688 -1.246; H 0.599 -0.801 -2.787; H -0.863 1.434 -2.445; H -2.751 0.917 -0.597; H -2.460 -1.638 0.199; H -0.389 -2.700 -1.155; Cl 1.319 0.629 1.532", "run_times": ["ωB97X-D3(BJ) relaxations of a neutral species, with its vibrations, and its single points in four functionals and with spin–orbit coupling, and its ions at that structure, its Hartree–Fock orbitals and its dipole in small fields, in PySCF (12 atoms): 815 s on 8 vCPUs (Intel Xeon).", "ωB97X-D3(BJ) single points of a neutral and its cation, with the neutral's Hartree–Fock orbitals and G0W0 levels, in PySCF (12 atoms): 124 s on 4 vCPUs (AMD EPYC)."]}